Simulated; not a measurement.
{"formula": "LaGaTiO5", "space_group": "C2/c", "property": "effective masses", "method": {"name": "r²SCAN without spin–orbit coupling or phonons, as the bare bands' conductivity masses, averaged over each edge's carriers at 300 K", "program": "The DFT code and BoltzTraP2 26.3.1", "known_error": "In our tests against HSE06 with spin–orbit coupling, r²SCAN's mean masses were 8% off for the electrons of 12 semiconductors and 13% off for the holes of nine, which were mostly too light."}, "notes": ["A carrier's mass is the harmonic mean over directions.", "The distance to the next band is the least at one k-point, among the states within 0.1 eV of the edge.", "Coordinates of k are in the reciprocal axes of the conventional cell.", "The remaining notes are on the crystal's structure and ground state.", "In a wide-gap oxide of Ti, V, Nb, Ta, Mo or W, the gap in r²SCAN is typically 0 to 15% below the measured edge of absorption, by our tests."], "values": {"electron_mass_mₑ": 1.7, "electron_masses_by_direction_mₑ": {"along c": 0.85, "normal to the bc plane": 2.8, "along b": 4.1}, "electron_density_of_states_mass_mₑ": 1.8, "effective_density_of_conduction_states_at_300_K_per_cm3": 6.1e+19, "conduction_bottom_at": "Γ", "distance_to_the_next_conduction_band_eV": 0.04, "hole_mass_mₑ": 2.4, "hole_masses_by_direction_mₑ": {"at 14° from [101]": 1.3, "at 10° from [10−1]": 3.0, "along b": 7.1}, "hole_density_of_states_mass_mₑ": 4.7, "effective_density_of_valence_states_at_300_K_per_cm3": 2.6e+20, "valence_top_at": "near k = (0.3, 0.02, −0.23)", "distance_to_the_next_valence_band_eV": 0.01}, "structure": {"cell": {"a": 6.709, "b": 9.115, "c": 7.216, "beta": 112.3}, "sites": [["La", "4e", 0, 0.3304, 0.25], ["Ga", "4e", 0, 0.6842, 0.25], ["Ti", "4a", 0, 0, 0], ["O", "4e", 0, 0.0655, 0.25], ["O", "8f", 0.1034, 0.2029, 0.5965], ["O", "8f", 0.1937, 0.4435, 0.9256]], "relaxed_in": "r²SCAN", "starting_structure": "a calculated one from the Alexandria database"}, "ground_state": {"method": "r²SCAN", "program": "dft", "energy_above_hull_meV_per_atom": 30, "magnetic_order": "none"}, "run_times": {"this_property": ["r²SCAN single point with band energies, 5 runs (16 atoms, 48 k-points): from 11 s (bands at 88 k-points) to 22 s (bands at 320 k-points) on 16 vCPUs (AMD EPYC), summing to 77 s.", "r²SCAN single point with band energies (16 atoms, 48 k-points, bands at 1 k-point): 10 s on 4 vCPUs (AMD EPYC).", "BoltzTraP2, band interpolation and Boltzmann transport (16 atoms, 8 bands, 602 irreducible k-points): 12 s on 4 vCPUs (AMD EPYC).", "Together these used 22 vCPU-minutes."]}}